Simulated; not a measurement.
{"material": "amorphous Si₈₄Mg₁₀P₆ oxide", "nominal_atomic_percent": {"Mg": 3.41, "O": 65.87, "P": 2.05, "Si": 28.67}, "how_its_cells_were_made": "The learned potential PET-MAD-S 1.6 cooled 6 melts of about 100 atoms (starting temperature 4100 to 4500 K) at 90 to 99 K/ps, with its pressure corrected to DFT's, to 45% of their starting temperature, and then to 300 K in a few ps. VASP, in r²SCAN+rVV10 without spin, then relaxed each glass's atoms and volume at 0 K. Springs kept the hot anions from pairing. So fast a quench leaves more disorder than a real glass has, and the composition may really crystallise or unmix.", "cell": "Number 6 of 6. One cell's values scatter about the glass's.", "atoms_in_the_cell": {"Mg": 4, "O": 67, "P": 2, "Si": 29}, "structure": {"method": "A learned potential's quench, last relaxed in r²SCAN+rVV10 by our DFT code.", "cubic_cell_side_angstrom": 11.202, "positions_angstrom": {"Mg": [[0.44, 2.8, 6.32], [9.19, 3.26, 7.59], [0.14, 10.63, 5.6], [10.89, 4.47, 4.08]], "O": [[5.02, 2.89, 8.34], [5.66, 0.53, 9.39], [6.94, 9.51, 9.78], [3.32, 1.73, 10.05], [1.0, 6.01, 10.86], [0.07, 9.83, 0.01], [1.17, 0.31, 9.49], [5.67, 2.02, 3.84], [9.33, 6.08, 7.13], [6.93, 2.7, 1.75], [3.79, 0.54, 7.76], [4.29, 10.87, 2.91], [2.28, 11.11, 0.59], [1.72, 10.89, 6.69], [0.99, 2.15, 0.11], [5.98, 3.23, 10.64], [5.79, 9.84, 7.46], [9.95, 1.49, 7.62], [8.32, 1.7, 3.84], [2.45, 8.17, 7.06], [9.84, 10.78, 9.24], [2.14, 2.17, 6.94], [4.92, 1.29, 0.97], [9.4, 8.34, 2.79], [1.89, 4.16, 1.46], [3.16, 6.36, 1.05], [6.1, 5.29, 9.05], [7.67, 3.26, 8.59], [5.64, 7.37, 10.75], [0.24, 0.11, 2.26], [0.49, 9.11, 8.62], [9.78, 3.31, 5.56], [7.84, 0.15, 8.0], [3.61, 0.8, 5.37], [7.63, 6.15, 5.04], [5.41, 9.77, 0.72], [7.21, 7.71, 7.03], [9.95, 5.72, 9.59], [6.03, 4.7, 3.65], [1.42, 4.03, 4.97], [2.32, 1.52, 3.14], [0.2, 8.92, 4.38], [2.37, 7.85, 9.8], [9.28, 8.07, 5.42], [0.05, 2.76, 2.59], [10.95, 4.13, 7.74], [3.68, 5.72, 9.87], [4.77, 8.01, 5.81], [9.81, 6.74, 0.77], [4.21, 3.65, 5.28], [2.13, 10.39, 4.14], [0.18, 1.2, 4.75], [7.73, 8.43, 0.77], [4.91, 7.48, 8.3], [10.59, 4.23, 0.56], [3.11, 5.87, 5.95], [3.24, 5.19, 3.42], [7.07, 3.31, 5.53], [7.66, 6.38, 2.34], [2.62, 7.84, 4.34], [1.52, 8.96, 2.05], [8.65, 4.28, 3.56], [10.75, 6.34, 3.93], [0.67, 6.61, 8.01], [4.48, 3.93, 1.43], [9.8, 10.38, 6.73], [6.79, 0.1, 2.36]], "P": [[2.7, 0.81, 6.69], [9.39, 0.11, 7.82]], "Si": [[10.19, 7.8, 4.11], [5.54, 2.82, 0.9], [2.53, 6.5, 10.74], [10.62, 5.7, 11.05], [0.13, 10.28, 9.65], [0.59, 3.32, 1.12], [10.59, 5.64, 8.09], [6.55, 10.6, 8.66], [8.48, 3.08, 4.69], [6.27, 3.67, 9.11], [8.38, 7.0, 6.19], [5.69, 8.26, 7.13], [7.48, 5.44, 3.61], [1.68, 8.93, 3.67], [5.66, 3.45, 4.64], [6.98, 1.59, 2.94], [2.92, 4.63, 4.92], [3.23, 7.47, 5.81], [5.32, 11.08, 1.67], [5.1, 6.44, 9.51], [1.99, 1.06, 10.66], [8.67, 7.47, 1.64], [1.01, 10.3, 1.25], [1.54, 7.92, 8.37], [3.26, 4.92, 1.84], [3.2, 0.36, 3.86], [0.67, 1.36, 3.25], [6.41, 8.76, 11.11], [4.44, 1.5, 8.9]]}}, "density": {"method": "The volume that VASP's r²SCAN+rVV10 gave after the learned potential's quench.", "known_error": "It was 4% from the measured density (root mean square) in 45 oxide glasses and dense films.", "g_per_cm3": 2.42}, "thermal_conductivity": {"method": "Calculated by the harmonic theory of Allen and Feldman, in r²SCAN+rVV10 without spin, by our plane-wave PAW DFT code. That relaxed the cell's atoms again at its volume, to 0.003 eV/Å, and found its force constants by perturbation theory, at 500 eV and Γ. They were interpolated to 4×4×4 wavevectors, with the long-ranged forces of the Born charges. A mode's diffusivity sums its couplings to the others by the heat flux, and we gave that sum's delta function a Gaussian's standard deviation of 1.5 meV, which is four spacings of the lower half of the modes. The modes have Bose–Einstein statistics, and the structure is frozen at every temperature. Anharmonicity, the long free paths of sound waves, any electrons' heat and a film's interfaces are left out.", "known_error": "It usually reads low, and it failed its check on films. For about 55 bulk oxide glasses at room temperature, it gave a median 0.8 of the measured value, and 0.65 to 1.1 for eight in ten. About a quarter of those were measured as diffusivities, which we multiplied by our own heat capacities. For 19 oxide and nitride films the median was 0.8 too, but that range was 0.5 to 1.6, and it predicted the changes between one laboratory's films no better than assuming none. In–Zn and In–Ga–Zn oxides read 0.45 to 0.75, and no oxide of Hf or Zr could be checked. Other temperatures are nearly unchecked, and the cold values can be much lower still, as Si₃N₄'s was at 100 K.", "at_300_k_w_per_m_k": 0.921, "along_x_y_and_z_at_300_k_w_per_m_k": [0.892, 0.897, 0.974], "by_temperature_w_per_m_k": {"100 K": 0.444, "150 K": 0.627, "200 K": 0.756, "250 K": 0.85, "300 K": 0.921, "400 K": 1.02, "500 K": 1.08, "600 K": 1.12}}, "dielectric_response": {"method": "Perturbation theory in r²SCAN+rVV10 by our DFT code, on a shifted 2×2×2 mesh, with the ions' part from the harmonic modes at Γ. One soft mode can dominate that part in a cell.", "known_error": "These weren't themselves checked against measurements. In 356 oxide cells both constants were a median 2% above those of a method in VASP, whose static constant erred by about 25% against measured oxides. That one was 1.6 to 1.8 times too high for five of nine films with much La or Zr, and only 0.4 to 0.6 of the four highest measured constants, those of Nb₂O₅, SrTa₂O₆, LaLuO₃ and a bismuth borate.", "electronic_dielectric_constant": 2.26, "static_dielectric_constant": 4.44, "mean_born_charges_e": {"Mg": 2.06, "O": -1.61, "P": 3.4, "Si": 3.2}}, "run_times": ["r²SCAN+rVV10 relaxation, perturbation theory with a field and Allen–Feldman sums in our DFT code (102 atoms): 436 s on 16 vCPUs (AMD EPYC)."]}